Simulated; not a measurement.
{"film": "amorphous HfAl₂O₅", "guest": "Zr", "charge": "+4", "method": "Plane-wave PAW DFT in our DFT code, at Γ, in fixed periodic cells with one added atom of the guest. Many starts were proposed by a learned potential, and r²SCAN found every structure here, with a cutoff of 330 eV, coarse grids and a held total spin. Energies are single points at those structures, with a free spin and the program's search for lower electronic states, in r²SCAN, r²SCAN+rVV10 and PBEsol at 570 eV, and in HSE06 and DD-PBE0 at 510 eV. (The cutoffs are smooth, and the program's warnings quote their upper ends, 10% higher.) Another method may prefer another site, spin or path than r²SCAN's. DD-PBE0 is PBE0 with 1/ε∞ of exact exchange, here 0.3. A full shell with a wide gap was tested for a magnetic state only in r²SCAN. There is no spin–orbit coupling, and no thermal or zero-point term. A cell's highest filled and lowest empty Kohn–Sham levels are given where they lie at the guest, shifted for its images, which can put them outside the gap.", "cells": "The film is modelled by 6 periodic cells, with no surface, which were chosen from 8 for a low energy and a wide gap. First the learned potential PET-MAD-S 1.6 quenched them from the melt at a median rate of about 70 K/ps, with springs to keep hot anions from pairing. r²SCAN, in an earlier build of our DFT code, then aged each by keeping whichever of over 100 local disturbances lowered it, and r²SCAN+rVV10 relaxed it to zero stress. This record uses 2 of them.", "check_against_measurements": "This film and charge haven't been checked. In the method's main check, which it missed, singly charged ions' barriers in SiO₂ and As₂Se₃ were about a quarter too low. Six looser comparisons were from 56% too low to 31% too high, and four disputed or doubtful measurements were missed by factors of 2 to 9.", "known_errors": "Cells' barriers scatter by a median 21% of their mean. A missed chain leaves a barrier too high, and a missed site too low. Searched twice as hard from another seed, 11 barriers under 2.8 eV moved by a mean of 7% (37% at worst). Higher ones are usually too high: 11 moved by a mean of 12% (39% at worst), mostly downwards. The RPA, at r²SCAN's structures, differed from 113 full shells' barriers by a mean of 4%, and VASP's r²SCAN from 14 barriers by 1%. In cells four times as large, 9 barriers at charge +1 moved by a mean of 1.4%, and 3 other saddles weren't found again. Real films have rarer and deeper traps, and other defects, than a few small cells do.", "film_alone": {"atoms_in_a_cell": {"Al": 28, "Hf": 14, "O": 70}, "density_g_per_cm3": 5.83, "r²SCAN_permittivity_at_Γ_as_a_median_of_three_cells": {"static": 13.56, "optical": 3.38}, "gap_at_Γ_eV": {"r²SCAN": 4.77, "r²SCAN+rVV10": 4.72, "PBEsol": 4.12, "HSE06": 5.89, "DD-PBE0": 7.15}}, "definitions": "A cell's barrier is the highest top on the lowest chain of hops found that takes the guest from its lowest site to a site at least 10 Å away, and counts from the lowest site. The search, in r²SCAN, pulled the guest from the low sites in many directions, ran elastic bands between some of them, converged the saddles that mattered, and relaxed to both sides of each. The other methods were run only at the first site and r²SCAN's one or two highest tops, so they can miss their own highest. It's that atom's own barrier, with no field and no other defect. The charge is the whole cell's, and the barrier has no correction for its images. The film's strain energy is that of its atoms as they stand, with the guest taken away, over the untouched film. Its lasting change compares the last site with the first, each emptied and relaxed. Two of the film's atoms count as bonded up to 0.33 Å over their covalent radii's sum, unless both are Si, Ge, B or P and they share two or more N, O or C neighbours. A bond is listed as broken or made only if their distance also changes by over 0.5 Å, and a metal's contacts with metals, Si or Ge aren't listed.", "this_charge's_mean_energy_over_the_stablest_at_mid-gap_eV": {"r²SCAN": 0.0, "HSE06": 0.0}, "methods_spread_percent_of_r²SCAN's": 13, "methods_agree_on_the_cells'_order": true, "rates": {"about": "log₁₀ of the rate a second of such a move, from each method's mean barrier, with an assumed prefactor of 10¹³ a second, no field, and the film and the charge unchanged. An error of 0.2 eV is 1.5 powers of ten at 400 °C.", "100 °C": {"r²SCAN": -42.6, "r²SCAN+rVV10": -42.5, "PBEsol": -35.9, "HSE06": -42.4, "DD-PBE0": -43.3, "r²SCAN's_slowest_and_fastest_cells": [-54.0, -31.2]}, "400 °C": {"r²SCAN": -17.8, "r²SCAN+rVV10": -17.8, "PBEsol": -14.1, "HSE06": -17.7, "DD-PBE0": -18.2, "r²SCAN's_slowest_and_fastest_cells": [-24.1, -11.5]}}, "by_cell": {"cell 1": {"search": "5 paths that a learned potential proposed, 321 pulls and 15 bands met 149 sites and 32 converged saddles, in 12,198 force calls, of which the last 5,224 gained little or nothing.", "r²SCAN": {"lowest_site": {"film's_bonds_changed": {"broken": {"Al–O": 14, "Hf–O": 3}, "made": {"Al–O": 9, "Hf–O": 3}}, "neighbours_Å": "O 2.00, O 2.03, O 2.06, O 2.17, O 2.21, O 2.70", "guest's_Bader_charge_e": 2.7, "cell's_moment_μB": 0, "lowest_empty_level": {"over_the_film's_valence_edge_eV": 3.75, "share_on_the_guest": 0.55}, "film's_strain_energy_eV": 9.38, "atoms_within_3.6_Å_of_the_guest_xyz": "O 1.90 0.28 0.52; O 0.29 -1.93 -0.56; O -0.23 -0.74 1.91; O -1.21 1.32 1.24; O -1.90 0.46 -1.03; O 1.34 1.60 -1.70; Al -2.50 -1.36 -1.13; O -2.56 -1.59 0.72; Al -1.10 0.53 2.87; Al 0.44 -2.29 2.15; Al -2.74 1.63 0.22; O -1.26 -1.40 -2.60; Al 2.90 1.35 -0.69; Al 0.35 -2.26 -2.36; O 1.51 -0.95 -2.92; O 2.10 -2.33 1.52; O -1.64 3.14 -0.23"}, "highest_top": {"distance_from_the_lowest_site_Å": 4.8, "film's_bonds_changed_since_then": {"broken": {"Al–O": 9, "Hf–O": 4}, "made": {"Al–O": 12, "Hf–O": 5}}, "neighbours_Å": "O 1.94, O 1.99, O 2.00, O 2.01, O 2.92, O 2.93", "guest's_Bader_charge_e": 2.63, "cell's_moment_μB": 0, "lowest_empty_level": {"over_the_film's_valence_edge_eV": 3.02, "share_on_the_guest": 0.58}, "film's_strain_energy_eV": 9.05, "atoms_within_3.6_Å_of_the_guest_xyz": "O -1.52 0.16 -1.19; O 1.76 -0.93 0.11; O -0.31 -0.58 1.89; O 0.44 1.74 -0.91; Al -1.87 1.93 -0.83; O -1.77 2.15 0.89; O 0.68 -0.54 -2.79; Al 1.38 1.10 -2.44; Hf 1.60 -1.45 2.21; O 1.56 2.14 1.66; O -3.10 -0.11 0.83; Hf -2.19 -1.26 2.37; Al -3.28 -0.23 -1.16"}, "hops": [{"top_eV": 1.55, "neighbours_at_the_top_Å": "O 1.98, O 2.07, O 2.19, O 2.27, O 2.32, O 2.46, O 2.59, O 2.62", "next_site_eV": 0.07, "neighbours_there_Å": "O 1.99, O 2.09, O 2.17, O 2.29, O 2.31, O 2.34, O 2.43", "guest_moves_Å": 1.0, "film's_largest_move_Å": 1.4, "lesser_sites_passed": 5}, {"top_eV": 1.38, "neighbours_at_the_top_Å": "O 1.99, O 2.03, O 2.03, O 2.04, O 2.41", "next_site_eV": 0.58, "neighbours_there_Å": "O 2.05, O 2.07, O 2.16, O 2.17, O 2.18, O 2.35, O 2.58, O 2.83", "guest_moves_Å": 2.9, "film's_largest_move_Å": 0.6, "lesser_sites_passed": 2}, {"neighbours_at_the_top_Å": "O 1.94, O 1.99, O 2.00, O 2.01, O 2.92, O 2.93", "next_site_eV": 2.09, "neighbours_there_Å": "O 1.96, O 2.04, O 2.09, O 2.22, O 2.23, O 2.25", "guest_moves_Å": 3.0, "film's_largest_move_Å": 1.5, "lesser_sites_passed": 3}, {"top_eV": 2.48, "top_is": "the highest point of a pull or a band, as no saddle converged", "neighbours_at_the_top_Å": "O 1.97, O 2.07, O 2.11, O 2.19, O 2.30, O 2.40, O 2.79", "next_site_eV": 1.44, "neighbours_there_Å": "O 1.97, O 1.98, O 2.00, O 2.08, O 2.29, O 2.47", "guest_moves_Å": 2.0, "film's_largest_move_Å": 1.2}, {"top_eV": 2.49, "top_is": "the highest point of a pull or a band, as no saddle converged", "neighbours_at_the_top_Å": "O 1.94, O 2.01, O 2.02, O 2.09, O 2.39, O 2.43, O 2.91", "next_site_eV": 1.47, "neighbours_there_Å": "O 1.97, O 1.99, O 2.11, O 2.15, O 2.17, O 2.49", "guest_moves_Å": 1.4, "film's_largest_move_Å": 1.0}, {"top_eV": 2.14, "neighbours_at_the_top_Å": "O 2.04, O 2.06, O 2.09, O 2.10, O 2.17, O 2.30, O 2.89", "next_site_eV": 2.08, "neighbours_there_Å": "O 2.04, O 2.07, O 2.13, O 2.18, O 2.19, O 2.19, O 2.39", "guest_moves_Å": 2.7, "film's_largest_move_Å": 0.7, "lesser_sites_passed": 2}], "film's_bonds_changed_at_the_end": {"broken": {"Al–O": 11, "Hf–O": 4}, "made": {"Al–O": 15, "Hf–O": 6}}, "lasting_change_in_the_film_eV": -0.42}}, "cell 2": {"search": "11 paths that a learned potential proposed, 748 pulls and 22 bands met 415 sites and 68 converged saddles, in 36,812 force calls, of which the last 3,909 gained little or nothing. It had gone on from a lower site that was found after it first ended.", "r²SCAN": {"lowest_site": {"film's_bonds_changed": {"broken": {"Al–O": 16, "Hf–O": 13}, "made": {"Al–O": 11, "Hf–O": 11}}, "neighbours_Å": "O 2.03, O 2.05, O 2.08, O 2.09, O 2.21, O 2.42, O 2.58", "guest's_Bader_charge_e": 2.7, "cell's_moment_μB": 0, "film's_strain_energy_eV": 8.23, "atoms_within_3.6_Å_of_the_guest_xyz": "O 0.71 -1.77 0.71; O -0.66 0.68 1.82; O -1.91 -0.71 -0.39; O 1.59 0.69 -1.16; O -0.91 1.43 -1.41; O 1.92 0.40 1.40; O 0.16 -1.66 -1.97; Al 0.81 1.46 2.54; Al 2.98 0.63 -0.07; Al 0.94 -2.84 -0.85; Al -2.70 0.98 -1.55; Hf 0.72 1.85 -2.66; Al -0.40 -2.95 1.51; O 1.13 2.96 1.46; Al -3.04 -1.85 0.35"}, "highest_top": {"distance_from_the_lowest_site_Å": 9.9, "film's_bonds_changed_since_then": {"broken": {"Al–O": 6, "Hf–O": 2}, "made": {"Al–O": 8, "Hf–O": 2}}, "neighbours_Å": "O 1.98, O 2.00, O 2.02, O 2.16, O 2.44, O 2.45, O 2.75", "guest's_Bader_charge_e": 2.63, "cell's_moment_μB": 0, "lowest_empty_level": {"over_the_film's_valence_edge_eV": 3.35, "share_on_the_guest": 0.45}, "film's_strain_energy_eV": 11.03, "atoms_within_3.6_Å_of_the_guest_xyz": "O 0.91 -1.33 1.14; O -1.88 -0.53 -0.42; O 0.60 -1.21 -1.51; O -0.65 1.79 1.02; O 1.91 1.34 -0.70; O -0.70 1.31 -1.94; Al 1.10 -2.42 -0.21; O -1.24 -0.40 2.42; Al -1.92 -0.01 -2.10; Al 0.94 1.79 2.16; Al -2.11 1.03 2.14; O 2.33 0.66 2.17; O 2.92 -1.43 -0.36; O -0.60 -3.34 -0.08; Hf -1.46 2.99 -0.75; Al 3.34 0.21 -0.93; Al 2.37 -1.24 2.25"}, "hops": [{"top_eV": 4.39, "neighbours_at_the_top_Å": "O 1.98, O 2.00, O 2.04, O 2.13, O 2.30, O 2.62", "next_site_eV": 0.09, "neighbours_there_Å": "O 2.03, O 2.04, O 2.06, O 2.09, O 2.21, O 2.54, O 2.56", "guest_moves_Å": 0.1, "film's_largest_move_Å": 1.0, "lesser_sites_passed": 4}, {"top_eV": 4.55, "top_is": "the highest point of a pull or a band, as no saddle converged", "neighbours_at_the_top_Å": "O 1.98, O 2.09, O 2.17, O 2.20, O 2.23, O 2.42, O 2.66", "next_site_eV": 3.74, "neighbours_there_Å": "O 2.02, O 2.07, O 2.09, O 2.10, O 2.17, O 2.36", "guest_moves_Å": 2.4, "film's_largest_move_Å": 1.3, "lesser_sites_passed": 1}, {"top_eV": 4.47, "neighbours_at_the_top_Å": "O 1.94, O 2.06, O 2.09, O 2.11, O 2.25, O 2.64, O 2.85", "next_site_eV": 1.43, "neighbours_there_Å": "O 2.03, O 2.08, O 2.16, O 2.30, O 2.32, O 2.37, O 2.57", "guest_moves_Å": 4.0, "film's_largest_move_Å": 0.8, "lesser_sites_passed": 4}, {"top_eV": 2.82, "neighbours_at_the_top_Å": "O 2.04, O 2.09, O 2.16, O 2.28, O 2.30, O 2.37, O 2.51", "next_site_eV": 2.52, "neighbours_there_Å": "O 2.02, O 2.12, O 2.17, O 2.27, O 2.29, O 2.37, O 2.51", "guest_moves_Å": 0.0, "film's_largest_move_Å": 1.4}, {"top_eV": 4.74, "neighbours_at_the_top_Å": "O 1.94, O 2.03, O 2.03, O 2.11, O 2.30", "next_site_eV": 1.0, "neighbours_there_Å": "O 1.96, O 2.02, O 2.02, O 2.05, O 2.06, O 2.87", "guest_moves_Å": 3.7, "film's_largest_move_Å": 2.3, "lesser_sites_passed": 4}, {"top_eV": 4.96, "neighbours_at_the_top_Å": "O 1.98, O 2.00, O 2.02, O 2.16, O 2.44, O 2.45, O 2.75", "next_site_eV": 3.86, "neighbours_there_Å": "O 2.02, O 2.03, O 2.05, O 2.27, O 2.38, O 2.41, O 2.44, O 2.95", "guest_moves_Å": 3.2, "film's_largest_move_Å": 1.5}], "film's_bonds_changed_at_the_end": {"broken": {"Al–O": 6, "Hf–O": 1}, "made": {"Al–O": 7, "Hf–O": 2}}, "lasting_change_in_the_film_eV": 0.0}}}, "doubts": ["Some of these results are doubtful; see the notes after them."], "notes_on_the_results": {"doubts": ["In cell 2 the guest leaves the film damaged, so a lower way probably exists, which may be a collective one."]}, "run_times": ["further relaxations at one charge, in r²SCAN at the searches' cutoff, in our DFT code, 2 runs (113 atoms): 92 to 97 s each on one H100.", "a stretch of the search for hops, in r²SCAN at the searches' cutoff, in our DFT code, 9 runs (113 atoms): 337 to 1,064 s each on one H100.", "searches for saddles and their ends with a learned potential, and not DFT, 6 runs (113 atoms): 726 to 826 s each on one shared H100.", "saddles from proposed paths, in r²SCAN at the searches' cutoff, in our DFT code, 3 runs (113 atoms): 84 to 146 s each on one H100.", "bands that could complete a lower chain, in r²SCAN at the searches' cutoff, in our DFT code, 3 runs (113 atoms): 22 to 50 s each on one H100.", "single points in r²SCAN, with the search for lower states, in our DFT code, 9 runs (112 to 113 atoms): 133 to 665 s each on 8 vCPUs (AMD EPYC 9755).", "single points in r²SCAN, then r²SCAN+rVV10, then PBEsol, with the search for lower states, in our DFT code, 4 runs (113 atoms): 116 to 181 s each on 8 vCPUs (AMD EPYC 9755).", "single points in HSE06, then DD-PBE0, with the search for lower states, in our DFT code, 4 runs (113 atoms): 17 to 39 s each on one H100.", "relaxations of the film with the guest taken out, in r²SCAN at the searches' cutoff, in our DFT code, 3 runs (112 atoms): 432 to 956 s each on 4 vCPUs (AMD EPYC 9755)."]}